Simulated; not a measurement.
{"formula": "Cs3BaPb2Br9", "space_group": "P-3m1", "property": "effective masses", "method": {"name": "r²SCAN+rVV10 without spin–orbit coupling or phonons, as the bare bands' conductivity masses, averaged over each edge's carriers at 300 K", "program": "The DFT code and BoltzTraP2 26.3.1", "known_error": "Without spin–orbit coupling, masses in compounds of Tl, Pb, Bi, Po or At can be far off, and in our tests on two lead chalcogenides were about four times the measured ones or more."}, "notes": ["A carrier's mass is the harmonic mean over directions.", "The distance to the next band is the least at one k-point, among the states within 0.1 eV of the edge.", "Spin–orbit coupling on its heavy atoms can change the masses markedly.", "The remaining notes are on the crystal's structure and ground state.", "Without spin–orbit coupling, the gap in r²SCAN+rVV10 of a halide of Tl or Pb is typically about 10% too narrow.", "With spin–orbit coupling a gap in r²SCAN+rVV10 is usually too narrow, so it needn't be nearer the real one than the gap without."], "values": {"electron_mass_mₑ": 0.51, "electron_masses_by_direction_mₑ": {"in the ab plane": 0.45, "along c": 0.71}, "electron_density_of_states_mass_mₑ": 0.47, "effective_density_of_conduction_states_at_300_K_per_cm3": 8.1e+18, "conduction_bottom_at": "Γ", "distance_to_the_next_conduction_band_eV": 0.14, "hole_mass_mₑ": 0.7, "hole_masses_by_direction_mₑ": {"in the ab plane": 0.75, "along c": 0.62}, "hole_density_of_states_mass_mₑ": 0.63, "effective_density_of_valence_states_at_300_K_per_cm3": 1.3e+19, "valence_top_at": "Γ", "distance_to_the_next_valence_band_eV": 0.96}, "structure": {"cell": {"a": 8.325, "c": 10.876}, "sites": [["Cs", "1a", 0, 0, 0], ["Cs", "2d", "1/3", "2/3", 0.2714], ["Ba", "1b", 0, 0, 0.5], ["Pb", "2d", "1/3", "2/3", 0.8359], ["Br", "3e", 0.5, 0, 0], ["Br", "6i", 0.1633, 0.8367, 0.689]], "relaxed_in": "r²SCAN+rVV10", "starting_structure": "a calculated one from the Alexandria database"}, "ground_state": {"method": "r²SCAN+rVV10", "program": "dft", "energy_above_hull_meV_per_atom": 72, "magnetic_order": "none"}, "run_times": {"this_property": ["r²SCAN+rVV10 single point with band energies, 5 runs (15 atoms, 18 k-points): from 5 s (bands at 17 k-points) to 44 s (bands at 97 k-points) on 16 vCPUs, summing to 2.1 min.", "BoltzTraP2, band interpolation and Boltzmann transport (15 atoms, 5 bands, 230 irreducible k-points): 3 s on 4 vCPUs (AMD EPYC).", "Together these used 34 vCPU-minutes."]}}